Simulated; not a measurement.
{"formula": "Ba2Ca2BiAsO", "space_group": "I4mm", "property": "spin–orbit splittings at the band edges", "method": {"name": "r²SCAN with spin–orbit coupling", "program": "dft", "known_error": "In our tests on 11 semiconductors with no atom heavier than tellurium, r²SCAN's split-off energies were typically 5% under the measured ones (in Carrier and Wei, arXiv:cond-mat/0403409), while its gaps are usually too narrow, and its spin splittings have had only one test against measurement (Sakano et al., arXiv:1205.3005)."}, "notes": ["The bands, and so the gap, were made self-consistent with spin–orbit coupling, with no atom moved.", "Coordinates of k are in the reciprocal axes of the conventional cell.", "The remaining notes are on the crystal's structure and ground state.", "The ground state's two gaps alone don't show whether spin–orbit coupling has inverted the bands.", "Without spin–orbit coupling, the gap in r²SCAN+rVV10 of a compound of Pb, Bi or Po can be far wider than the real one, as it is in PbTe and Bi₂Te₃.", "With spin–orbit coupling a gap in r²SCAN+rVV10 is usually too narrow, unless the bands are inverted, so it needn't be nearer the real one than the gap without."], "caution": "Some of these results are doubtful; see the notes after them.", "structure": {"cell": {"a": 4.805, "c": 17.483}, "sites": [["Ba", "2a", 0, 0, 0], ["Ba", "2a", 0, 0, 0.3368], ["Ca", "4b", 0, 0.5, 0.1577], ["Bi", "2a", 0, 0, 0.7905], ["As", "2a", 0, 0, 0.5391], ["O", "2a", 0, 0, 0.1545]], "relaxed_in": "r²SCAN+rVV10", "starting_structure": "a calculated one from the Open Quantum Materials Database"}, "values": {"r²SCAN_gap_without_the_coupling_eV": 0.68, "r²SCAN_gap_with_the_coupling_eV": 0.23, "valence_top_at": "zone-boundary point k = (0, 0, 1)", "conduction_bottom_at": "zone-boundary point k = (0, 0, 1)", "valence_spin_splitting_meV": 0, "valence_spin_splitting_coefficient_α_eV_Å": 0.14, "conduction_spin_splitting_meV": 0, "conduction_spin_splitting_coefficient_α_eV_Å": 0.14}, "ground_state": {"method": "r²SCAN+rVV10", "program": "dft", "energy_above_hull_meV_per_atom": 13, "magnetic_order": "none"}, "notes_on_the_results": {"notes": ["In so narrow a gap the coupling may have inverted the bands, which this calculation doesn't check.", "Without the coupling, neither edge is a threefold level that lies clear of the other bands, so no split-off energy is given.", "Spins at the valence edge: the band's two branches lie within 1 meV of each other. Near the zone-boundary point k = (0, 0, 1) they part by 2αk, with a linear coefficient α of 0.14 eV Å across [0 0 1] and next to nothing along it. The two branches carry next to no spin.", "Spins at the conduction edge: the band's two branches lie within 1 meV of each other. Near the zone-boundary point k = (0, 0, 1) they part by 2αk, with a linear coefficient α of 0.14 eV Å across [0 0 1] and next to nothing along it. The spins circle round the point at right angles to k, in Rashba's pattern. Their component along any one axis makes up at most 50% of their squared length, with each direction of k weighted by its splitting squared. Rashba's pattern makes up 100% of the spins' squared length, with the same weights."]}, "run_times": {"this_property": ["r²SCAN single point, 2 runs (7 atoms): 8 s (75 k-points) and 14 s (243 k-points) on 4 vCPUs (AMD EPYC).", "r²SCAN single point with band energies, 6 runs (7 atoms, 147 k-points): from 8 s (bands at 6 k-points) to 66 s (bands at 66 k-points) on 4 vCPUs (AMD EPYC), summing to 2.1 min.", "r²SCAN+SOC single point with band energies (7 atoms, 72 k-points, with a search for the band edges over many further k-points): 24 s on 16 vCPUs (AMD EPYC).", "Together these used 16 vCPU-minutes."]}}